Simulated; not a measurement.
{"formula": "Ba7Al13", "space_group": "P-3m1", "property": "relaxed structure and formation energy", "method": {"name": "r²SCAN", "program": "dft", "known_error": "On alloys and other crystals with few anions or none in our tests, it missed measured formation enthalpies by 0.05 eV per atom and volumes by 1.5% on average. Its competing phases and elements may have used one too. Put on one zero, their energies agreed within 0.13 meV per atom in nine of ten, but about one magnetic run in fifty ended in another state."}, "notes": ["A learned potential took the relaxation's first steps, and DFT finished it. No distortion of lower symmetry was looked for, except any that an order of spins or orbitals brings, so the crystal may be unstable against one.", "The hull is built from a list of measured and predicted phases of these elements, in the same method. Most of those were relaxed by a learned potential and then loosely by DFT, which in a few left the potential's cell as it was.", "The states at the Fermi level are averaged over about 0.1 eV.", "A label such as Ba1 counts that element's sites, in the structure's order.", "The formation energy is relative to bcc Ba and fcc Al.", "Our list of phases has no other structure of this formula, so none was compared."], "values": {"formation_energy_eV_per_atom": -0.268, "energy_above_hull_meV_per_atom": 30, "cohesive_energy_eV_per_atom": 3.32, "band_gap_eV": 0.0, "states_at_fermi_level_per_eV_per_atom": 0.37, "unenhanced_sommerfeld_coefficient_mJ_per_K2_per_mol_of_atoms": 0.87, "density_g_per_cm3": 3.99, "volume_Å3_per_atom": 27.28, "magnetic_order": "none", "dimensions_of_bonding": 3, "is_polar": false, "nearest_neighbours_Å": {"Al–Al": 2.7, "Ba–Al": 3.49}, "neighbours": {"Ba1": "12 Al (6 at 3.88 and 6 at 4.10 Å) and 6 Ba at 3.96 Å", "Ba2 and Ba4": "12 Al at 3.49 to 3.58 Å and 4 Ba at 3.69 to 3.70 Å", "Ba3": "10 Al (3 at 3.49, 6 at 3.55 and 1 at 3.58 Å) and 4 Ba (1 at 3.69 and 3 at 3.96 Å)", "Al1": "6 Al (3 at 2.88 and 3 at 3.18 Å) and 6 Ba (3 at 3.51 and 3 at 3.58 Å) [icosahedron]", "Al2": "3 Al at 2.70 Å and 7 Ba (3 at 3.49, 1 at 3.58 and 3 at 3.88 Å)", "Al3": "6 Al (4 at 3.02 and 2 at 3.18 Å) and 6 Ba at 3.54 Å [icosahedron]", "Al4": "6 Al at 2.70 to 3.11 Å and 6 Ba (5 at 3.49 to 3.55 and 1 at 4.10 Å) [icosahedron]"}, "lowest_mixture_of_other_formulas": [{"formula": "Ba21Al40", "space_group": "P31m", "share_of_atoms": 0.915, "formation_energy_eV_per_atom": -0.298, "structure_is_from": "the Materials Project"}, {"formula": "Ba7Al10", "space_group": "R-3m", "share_of_atoms": 0.085, "formation_energy_eV_per_atom": -0.299, "structure_is_from": "the Materials Project"}], "energy_above_that_mixture_meV_per_atom": 30}, "measured": ["Measured: density 3.87 g/cm³ (single crystal, measured density).", "Measured: volume 27.82 Å³/atom (293 K, diffraction)."], "structure": {"cell": {"a": 6.039, "c": 17.274}, "sites": [["Ba", "1a", 0, 0, 0], ["Ba", "2c", 0, 0, 0.3929], ["Ba", "2d", "1/3", "2/3", 0.1084], ["Ba", "2d", "1/3", "2/3", 0.322], ["Al", "2d", "1/3", "2/3", 0.6538], ["Al", "2d", "1/3", "2/3", 0.9009], ["Al", "3f", 0.5, 0, 0.5], ["Al", "6i", 0.1616, 0.8384, 0.784]], "relaxed_in": "r²SCAN", "before_relaxation": {"source": "a calculated one from the Materials Project", "space_group": "P-3m1", "cell": {"a": 6.061, "c": 17.309}, "sites": [["Ba", "1a", 0, 0, 0], ["Ba", "2c", 0, 0, 0.3932], ["Ba", "2d", "1/3", "2/3", 0.1077], ["Ba", "2d", "1/3", "2/3", 0.3218], ["Al", "2d", "1/3", "2/3", 0.6536], ["Al", "2d", "1/3", "2/3", 0.9002], ["Al", "3f", 0.5, 0, 0.5], ["Al", "6i", 0.1616, 0.8384, 0.7837]]}}, "notes_on_the_results": {"notes": ["The relaxed crystal is itself among the listed phases, one from the Materials Project, and the Materials Project or the COD lists a sample in its space group.", "No moments survive from a start with parallel spins."]}, "run_times": {"relaxation_and_ground_state": ["r²SCAN single point, 2 runs (20 atoms): 11 s (72 k-points, light settings) and 22 s (36 k-points, spin-polarised) on 4 vCPUs (AMD EPYC).", "r²SCAN single point, 2 runs (20 atoms): 9 s (192 k-points) and 11 s (72 k-points, spin-polarised, light settings) on 16 vCPUs (AMD EPYC).", "r²SCAN relaxation (20 atoms, 72 k-points, 5 steps): 11 s on 16 vCPUs (AMD EPYC).", "r²SCAN single point with band energies (20 atoms, 144 k-points, bands at 76 k-points): 23 s on 16 vCPUs (Intel Xeon).", "Together these used 17 vCPU-minutes."]}}